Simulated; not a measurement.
{"formula": "Bi4Ge3O12", "space_group": "I-43d", "property": "the elastic constants, and the bulk, shear and Young's moduli", "method": {"name": "small strains, starting from the crystal as relaxed in r²SCAN", "program": "our DFT code", "run_in": "r²SCAN", "as_run": ["Our DFT code strained the relaxed crystal, in r²SCAN."], "in_general": "The cell is strained slightly along each independent direction, its atoms are relaxed, and the elastic constants are read from the stresses, in the ground state's own method and magnetic order. The moduli are Hill's means for a dense polycrystal at 0 K. They say how a perfect crystal gives at first, and nothing of when it yields or breaks. Our DFT code, VASP or ABINIT gives the forces and stresses, and our own scripts fit the constants to them. Outside our DFT code they also relax the atoms, and they correct VASP's stress for its cutoff."}, "notes": ["Our DFT code strained the relaxed crystal, in r²SCAN."], "values": {"bulk_modulus_in_GPa": 57, "shear_modulus_in_GPa": 45, "Young's_modulus_in_GPa": 108}, "structure": {"cell": {"a": 10.543}, "sites": [["Bi", "16c", 0.0865, 0.0865, 0.0865], ["Ge", "12a", 0.375, 0, 0.25], ["O", "48e", 0.0383, 0.1238, 0.6804]], "relaxed_in": "r²SCAN", "starting_structure": "a measured one from the Crystallography Open Database"}, "notes_on_the_results": {"notes": ["Elastic constants in GPa (atoms relaxed under strains of about 1%): C₁₁ = 120, C₁₂ = 25.9, C₄₄ = 44.0.", "A polycrystal, by Hill's mean: bulk modulus 57.4 GPa, shear modulus 45.3 GPa, Young's modulus 108 GPa, Poisson's ratio 0.19."]}, "run_times": {"this_calculation": ["Our DFT code, r²SCAN relaxation in a fixed cell for the elastic constants, 3 runs (38 atoms, 32 k-points): from 26 s (3 steps) to 92 s (7 steps) on 16 vCPUs (AMD EPYC), summing to 3.2 min."]}}